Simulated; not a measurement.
{"formula": "Mg2GaVN4", "space_group": "Pmn2_1", "property": "spontaneous polarisation and its reversal", "method": {"name": "r²SCAN, by the Berry phase along a path from a relaxed non-polar structure, at 0 K", "program": "The DFT code, with our own scripts for that structure, the path, the branch and the barrier", "known_error": "In our tests on 22 ferroelectric phases, the polarisation at 0 K was typically 28% from the one measured at finite temperature and usually too high, by half or more in all five with barriers under 5 meV per atom. At worst it was 6.6 times the measured one in SrBi₂Ta₂O₉ and 3.5 times in Sn₂P₂S₆, or 1.9 and 2.3 times other published values, which we took up only after seeing those misses. No measurement tests the barrier or the field."}, "notes": ["The polarisation is the change from the reference, a non-polar structure halfway to the reversed crystal, on the one branch that the Berry phase follows over 7 points of a path from there to the crystal, which are interpolated and not relaxed. It is the charge that this route carries, and one that moves other atoms, or turns whole molecules, can give another size or the opposite sign.", "The reference was relaxed with its symmetry held, and is given with its own axes, origin and order of sites.", "The shifts of the crystal's sites run from the reference to the crystal, and are measured from the mean of the N atoms.", "The reference is the top of the path. Another route could be easier.", "The ideal field comes from the path's steepest slope of the energy against the polarisation, with the whole crystal turning over at once. Real crystals switch at far lower fields, by moving the walls between domains, if they don't break down first.", "Of six far references that were found, DFT was given only the two that a learned potential, PET-OMat, chose after relaxing each itself. No value here is the potential's.", "References were sought only in the crystal's primitive cell. An antipolar order that needs a larger cell wasn't tried, and could lie far lower, even below the crystal.", "The remaining notes are on the crystal's structure and ground state.", "The gap in r²SCAN is typically 20 to 30% too narrow, by our tests."], "caution": "Some of these results are doubtful; see the notes after them.", "structure": {"cell": {"a": 6.43, "b": 5.715, "c": 5.151}, "sites": [["Mg", "4b", 0.2495, 0.1711, 0], ["Ga", "2a", 0, 0.3408, 0.4946], ["V", "2a", 0, 0.6642, 0.9921], ["N", "2a", 0, 0.3711, 0.1166], ["N", "2a", 0, 0.6503, 0.6464], ["N", "4b", 0.2395, 0.8167, 0.0913]], "relaxed_in": "r²SCAN", "starting_structure": "a calculated one from the Alexandria database"}, "values": {"spontaneous_polarisation_μC_per_cm2": 125, "switching_barrier_upper_bound_meV_per_atom": 135, "polar_well_depth_upper_bound_meV_per_atom": 135, "ideal_switching_field_upper_bound_MV_per_cm": 29.7, "its_components_along_the_axes_μC_per_cm2": {"c": -125}, "quanta_between_branches_μC_per_cm2": {"c": 43.6}, "shifts_along_the_polarisation_Å": {"Mg": 0.57, "Ga": 0.6, "V": 0.61, "N1": -0.03, "N2": -0.18, "N3": 0.1}, "reference_band_gap_eV": 0.61, "reference_energy_above_the_crystal_meV_per_atom": 135, "reference_structure": {"space_group": "Pmmn", "origin_choice": 2, "cell": {"a": 4.365, "b": 6.715, "c": 6.045}, "sites": [["Mg", "4e", 0.25, 0.0001, 0.1656], ["Ga", "2a", 0.25, 0.25, 0.655], ["V", "2b", 0.25, 0.75, 0.6613], ["N", "2a", 0.25, 0.25, 0.3441], ["N", "2b", 0.25, 0.75, 0.3673], ["N", "4e", 0.25, 0.5091, 0.8151]]}}, "ground_state": {"method": "r²SCAN", "program": "dft", "energy_above_hull_meV_per_atom": 31, "magnetic_order": "none"}, "notes_on_the_results": {"notes": ["The path has a gap at every point that was calculated.", "The search went on to far references, which take a large shear, or a shift of over 1.2 Å for some atom or 0.56 Å as a root mean square. Their paths' values are printed only for comparison, since a real crystal may well not switch by so long a route.", "A far one, in space group P-1, lies 172 meV per atom above the crystal. Its unrelaxed path's barrier is 770 meV per atom, and it carries 137 μC/cm².", "A far one, in space group I4/mmm, lies 334 meV per atom above the crystal. It gives no polarisation, since it has no gap, or one under 0.15 eV, in r²SCAN (whose gaps are usually too narrow)."]}, "run_times": {"this_property": ["r²SCAN relaxation, 2 runs (16 atoms, 48 k-points): 19 s (9 steps) and 20 s (10 steps) on 4 vCPUs (AMD EPYC).", "r²SCAN relaxation, 5 runs (16 atoms): from 7 s (120 k-points, 2 steps) to 17 s (48 k-points, 15 steps) on 16 vCPUs (AMD EPYC), summing to 64 s.", "r²SCAN single point (16 atoms, 210 k-points): 14 s on 4 vCPUs (AMD EPYC).", "r²SCAN single point (16 atoms, 280 k-points): 14 s on 16 vCPUs (AMD EPYC).", "r²SCAN single point with band energies, 3 runs (16 atoms): from 8 s (72 k-points, bands at 81 k-points) to 11 s (72 k-points, bands at 229 k-points) on 16 vCPUs (AMD EPYC), summing to 28 s.", "r²SCAN single point with band energies, 3 runs (16 atoms): from 10 s (175 k-points, bands at 11 k-points) to 16 s (72 k-points, bands at 30 k-points) on 4 vCPUs (AMD EPYC), summing to 41 s.", "r²SCAN single point with Berry-phase polarisation, 8 runs (16 atoms): from 21 s to 39 s (both of those: 288 k-points) on 4 vCPUs (AMD EPYC), summing to 4.3 min.", "r²SCAN single point with Berry-phase polarisation, 10 runs (16 atoms, 294 k-points): 14 to 26 s each on 16 vCPUs (AMD EPYC), summing to 3.4 min.", "The learned potential PET-OMat, screening of polarisation-switching paths (16 atoms, 6 paths): 48 s on 4 vCPUs (AMD EPYC).", "Together these used 1.8 vCPU-hours."]}}